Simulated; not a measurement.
{"formula": "La2IrO5", "space_group": "I4/m", "property": "Bader charges", "method": {"name": "r²SCAN, with Bader's analysis of the density", "program": "our DFT code", "known_error": "In our tests on over 100 crystals, our DFT code's and VASP's mean charges of an element differed by 0.01 e in the median, and by about 0.3 e at most, in perchlorates, where our DFT code's match a calculation with all the electrons."}, "notes": ["Sites are numbered by element in the order of the structure's list, and are given only where an element's atoms differ by 0.05 e or more.", "A range is over the atoms of one site, which the magnetic order or its distortion makes unlike.", "A Bader charge is not an oxidation state: in a salt it's usually smaller, and in an alloy it also counts how the atoms share the space.", "Our own script averages the atoms' charges, and gives any maximum of the density on a bond between two like atoms of a non-metal or metalloid to those atoms.", "The values leave out spin–orbit coupling.", "The remaining notes are on the crystal's structure and ground state.", "The ground state's band edges weren't searched for again with spin–orbit coupling, so its gap with that may be too wide. The ground state's two gaps alone don't show whether spin–orbit coupling has inverted the bands.", "The magnetic orders were compared without spin–orbit coupling, which is strong on Ir, and can change which is lowest.", "r²SCAN can choose the wrong magnetic order, or give one to a crystal that really has none."], "caution": "The crystal's structure or ground state is in some doubt; see the notes after the results.", "values": {"mean_charges_e": {"La": 2.18, "Ir": 1.51, "O": -1.18}, "charges_of_unlike_sites_e": {"O1": -1.36, "O2": {"from": -1.16, "to": -1.1}}, "mean_basin_volumes_Å3": {"La": 18.2, "Ir": 14.4, "O": 13.9}}, "structure": {"cell": {"a": 9.074, "c": 5.841}, "sites": [["La", "8h", 0.1072, 0.3199, 0], ["Ir", "4e", 0, 0, 0.2658], ["O", "4d", 0, 0.5, 0.25], ["O", "16i", 0.0943, 0.8107, 0.2454]], "relaxed_in": "r²SCAN", "starting_structure": "a calculated one from the Open Quantum Materials Database"}, "ground_state": {"method": "r²SCAN", "program": "our DFT code", "energy_above_hull_meV_per_atom": 28, "magnetic_order": "antiferromagnetic", "kind_of_order_is_decided_in_this_method": false}, "notes_on_the_results": {"notes": ["The remaining notes are on the crystal's structure and ground state.", "The magnetic order is undecided, since the states that were compared may fill their orbitals differently.", "A distortion to a lower symmetry strains the crystal by up to 1.3% and shifts atoms by up to 0.04 Å, which is averaged out in the structure that is given.", "Without a U, the gap in r²SCAN of a compound with moments on an open d shell can be several times too narrow."]}, "run_times": {"this_property": ["Our DFT code, r²SCAN single point with Bader charges (32 atoms, 180 k-points, spin-polarised): 4.0 min on 16 vCPUs (AMD EPYC)."]}}